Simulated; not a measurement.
{"formula": "AgAlTe2", "space_group": "I-42d", "property": "each d shell's own U and V, and the gap and moments with them", "method": {"name": "linear response for U and V in r²SCAN, starting from the crystal as relaxed in r²SCAN+rVV10", "program": "dft", "settings": {"element": "Ag"}, "run_in": "r²SCAN+U+V", "as_run": ["Linear response in the DFT code, in r²SCAN, gives this crystal no U. Ag has a full d shell, with every orbital at least 98% filled, and a full shell barely responds to a shift of its levels, so that a U from it would mean nothing."], "in_general": "U, the repulsion within a d shell, and V, that with the ligands' p shells, come from their occupations' response to shifted levels, self-consistently in r²SCAN, on the ground state's structure and magnetic order. A U belongs to its functional and orbitals, here the 2+ ions'. Gaps missed measured ones by 0.4 eV on average in chlorides, bromides and chalcogenides, and 1 in oxides. MnF₂'s is over 3 eV too narrow. The DFT code calculates the states, their responses and each U and V. Our own scripts take means, gaps and orbitals' shares from its outputs, and the middle of any V that it gives only as a range."}, "values": {"mean_U_by_linear_response_in_r²SCAN_in_eV": null, "mean_V_to_the_ligands_by_linear_response_in_r²SCAN_in_eV": null, "band_gap_by_r²SCAN+U+V_in_eV": null, "band_gap_by_r²SCAN+U_with_its_own_U_and_no_V_in_eV": null, "largest_moment_of_an_atom_by_r²SCAN+U+V_in_μB": null}, "structure": {"cell": {"a": 6.344, "c": 12.019}, "sites": [["Ag", "4a", 0, 0, 0], ["Al", "4b", 0, 0, 0.5], ["Te", "8d", 0.2706, 0.25, 0.125]], "relaxed_in": "r²SCAN+rVV10", "starting_structure": "a measured one from the Crystallography Open Database"}, "notes_on_the_results": {"notes": ["Linear response in the DFT code, in r²SCAN, gives this crystal no U. Ag has a full d shell, with every orbital at least 98% filled, and a full shell barely responds to a shift of its levels, so that a U from it would mean nothing."]}, "run_times": {"this_calculation": ["r²SCAN+U+V ground state (8 atoms, 2×2×2 k-mesh): 3 s on 16 vCPUs (AMD EPYC)."]}}